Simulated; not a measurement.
{"formula": "Sr2ScBi2", "space_group": "Ibam", "property": "a calculation that gave no result", "of": {"calculation": "magnetocrystalline anisotropy", "settings": {"functional": "r2SCAN", "self-consistent": false}}, "method": {"name": "magnetocrystalline anisotropy, for the crystal as relaxed in r²SCAN+rVV10", "program": "dft"}, "notes": ["The remaining notes are on the crystal's structure and ground state.", "Without spin–orbit coupling, the gap in r²SCAN+rVV10 of a compound of Pb, Bi or Po can be far wider than the real one, as it is in PbTe and Bi₂Te₃.", "r²SCAN+rVV10 can choose the wrong magnetic order, or give one to a crystal that really has none."], "structure": {"cell": {"a": 7.643, "b": 13.95, "c": 6.801}, "sites": [["Sr", "8j", 0.1767, 0.3546, 0], ["Sc", "4a", 0, 0, 0.25], ["Bi", "8j", 0.2351, 0.1151, 0]], "relaxed_in": "r²SCAN+rVV10", "starting_structure": "a calculated one from the Alexandria database"}, "ground_state": {"method": "r²SCAN+rVV10", "program": "dft", "energy_above_hull_meV_per_atom": 62, "magnetic_order": "antiferromagnetic"}, "notes_on_the_results": {"notes": ["The anisotropy is not settled, since the spins' response to spin–orbit coupling could not be solved in second variation. Self-consistent runs, which don't need that response, weren't made."]}, "run_times": {"this_calculation": ["r²SCAN single point with force-theorem magnetic anisotropy, stopped by an error (20 atoms, 24 k-points, spin-polarised): 2.5 min on 16 vCPUs (Intel Xeon).", "r²SCAN single point (20 atoms, 24 k-points, spin-polarised): 2.4 min on 4 vCPUs (Intel Xeon).", "pymatgen, Ewald sums of magnetic dipoles: 1 s on 4 vCPUs (AMD EPYC).", "Together these used 50 vCPU-minutes."]}}